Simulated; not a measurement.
{"formula": "GdVO4", "space_group": "I4_1/a", "property": "core-level binding energy in X-ray photoemission", "of": {"line": "O 1s"}, "method": {"name": "HSE06 without the valence electrons' spin–orbit coupling, with a core electron taken out of one atom in a supercell of 96 atoms, and the valence electrons relaxed (ΔSCF)", "program": "dft", "known_error": "In our tests without moments, this calculation in HSE06 missed 25 measured lines of B to Ti by 0.45 eV on average, mostly on the low side."}, "notes": ["The spins were started in the crystal's antiferromagnetic order.", "Counted from the valence band's top, an energy tells as much of that top as of the atom's charge, and a spectrum that is counted from the Fermi level would lie higher.", "The energies are the calculation's own, with no measured line to set their scale. In the supercell, the DFT code's search for a lower state of the electrons was off. Satellites, vibrations and surfaces are left out.", "The remaining notes are on the crystal's structure and ground state.", "In a wide-gap oxide of Ti, V, Nb, Ta, Mo or W, the gap in r²SCAN is typically 0 to 15% below the measured edge of absorption, by our tests.", "r²SCAN can choose the wrong magnetic order, or give one to a crystal that really has none."], "structure": {"origin_choice": 2, "cell": {"a": 5.071, "c": 11.372}, "sites": [["Gd", "4a", 0, 0.25, 0.125], ["V", "4b", 0, 0.25, 0.625], ["O", "16f", 0.1408, 0.0016, 0.2952]], "relaxed_in": "r²SCAN", "starting_structure": "a guess, made by putting other elements into a known structure and scaling its cell"}, "values": {"binding_energy_from_the_valence_band_top_eV": 526.38, "counted_from": "the valence band's top"}, "ground_state": {"method": "r²SCAN", "program": "dft", "energy_above_hull_meV_per_atom": 22, "magnetic_order": "antiferromagnetic"}, "notes_on_the_results": {"notes": ["The same calculation in plain r²SCAN gives 527.77 eV. Part of that difference is the core's own, and alike in all of the element's crystals.", "The hole leaves the supercell charged. The DFT code adds 0.37 eV for its periodic images, with the electrons' permittivity of 4.9 to 5.4 that it gives in PBEsol+U.", "The remaining notes are on the crystal's structure and ground state.", "The crystal's relaxation began in space group C2/c with 12 atoms in the primitive cell, and ended within 0.03 Å of the higher symmetry of space group I4_1/a.", "The crystal lies 22 meV per atom above another structure of this formula, a measured one (COD 1527824) in space group I4_1/amd."]}, "run_times": {"this_property": ["HSE06 single point (12 atoms, 72 k-points, spin-polarised): 47 s on 16 vCPUs (AMD EPYC).", "PBEsol+U DFPT permittivity and Born charges with their ground state (12 atoms, 75 k-points, 144-point k-mesh for the field's response in a reduced basis, spin-polarised): 85 s on 16 vCPUs (AMD EPYC).", "pydefect, image-charge correction: 1 s on 4 vCPUs (AMD EPYC).", "HSE06 ΔSCF core-level binding energy from a ground state and a core-hole run (96 atoms, 9 k-points, spin-polarised): 1.9 h on 32 vCPUs (Intel Xeon).", "r²SCAN single point (12 atoms, 72 k-points, spin-polarised): 15 s on 4 vCPUs (AMD EPYC).", "r²SCAN ΔSCF core-level binding energy from a ground state and a core-hole run (96 atoms, 9 k-points, spin-polarised): 6.0 min on 16 vCPUs (AMD EPYC).", "Together these used 64 vCPU-hours."]}}